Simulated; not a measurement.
{"formula": "CrCoAs", "space_group": "P-62m", "property": "magnetic ground state among collinear orders", "method": {"name": "r²SCAN", "program": "dft", "known_error": "On metals of V to Ni other than oxides and halides in our tests, it told rightly whether a magnet has a net moment or is an antiferromagnet in 82 of 96, made strong magnets' net moments 14% too large on average, and gave moments to 13 of 22 that have no magnetic order. Its competing phases and elements may have used any of our builds. Put on one zero, their energies agreed within 0.13 meV per atom in nine of ten, but about one magnetic run in fifty ended in another state."}, "notes": ["The moments are spins alone, and a site's is that within a sphere whose radius is about 0.4 of its atom's shortest bond.", "A label such as As1 counts that element's sites, in the structure's order.", "Moments that are too large can reverse the polarisation's sign, as they do in iron.", "r²SCAN puts the magnetic metals Cr, Fe and Co too low in energy beside many of their compounds, so one that has been made can seem unstable, most of all where that element is among its competing phases.", "In our tests r²SCAN made most magnetic metals' net moments too large, a few by over half. A weak moment can be several times too large, and even a large one may not be real.", "r²SCAN's large moments on Cr made several metals' volumes over 5% too large in our tests."], "caution": "Some of these results are doubtful; see the notes after them.", "values": {"magnetic_order": "ferromagnetic", "kind_of_order_is_decided_in_this_method": true, "net_moment_μB_per_formula_unit": 4.27, "magnetisation_T": 1.25, "site_moments_μB": {"Cr": 3.13, "Co": 1.07, "As1": -0.05, "As2": -0.14}, "spin_polarisation_at_fermi_level_percent": -44, "list_of_orders": [{"order": "parallel spins", "energy_meV_per_magnetic_atom": 0}, {"order": "spins opposed in 2/9 of the Co–Cr pairs at 2.81 Å, 2/3 of the Co–Co pairs at 4.16 Å and none of the Cr–Cr pairs at 4.38 Å", "energy_meV_per_magnetic_atom": 68}, {"order": "spins opposed in half of the Co–Cr pairs at 2.81 Å, 2/3 of the Co–Co pairs at 4.16 Å and none of the Cr–Cr pairs at 4.38 Å (0.7 to 1.2 μB on Co)", "energy_meV_per_magnetic_atom": 73}, {"order": "Co opposed to Cr (spins opposed in all of the Co–Cr pairs at 2.81 Å, none of the Co–Co pairs at 4.16 Å and none of the Cr–Cr pairs at 4.38 Å)", "energy_meV_per_magnetic_atom": 101}]}, "structure": {"cell": {"a": 6.285, "c": 3.498}, "sites": [["Cr", "3f", 0.402, 0, 0], ["Co", "3g", 0.751, 0, 0.5], ["As", "1a", 0, 0, 0], ["As", "2d", "1/3", "2/3", 0.5]], "relaxed_in": "r²SCAN", "starting_structure": "a calculated one from the Materials Project"}, "ground_state": {"method": "r²SCAN", "program": "dft", "energy_above_hull_meV_per_atom": 47}, "notes_on_the_results": {"notes": ["By their coarse meshes of k-points, the list's energies can be several meV off.", "The polarisation is averaged over about 0.1 eV, and is negative since it favours the minority spin.", "Another structure of this formula, one built by analogy with a form of MnCoAs, in space group Pnma, lies 12 meV per atom below the crystal.", "This is the lowest state found from nine collinear starts. The list's distances and energies, per Cr or Co atom, are from rougher runs with fewer k-points, on the structure relaxed from parallel spins. With the two compared states relaxed and with the full k-points, the best other state (spins opposed in half of the Co–Cr pairs at 2.81 Å and none of Cr–Cr at 4.38 Å) lies 33 meV per Cr or Co atom higher. The list leaves out further states, from +74 up.", "The best other state has relaxed into a structure that differs from the ground state's by a strain of up to 4.9% and shifts of up to 0.09 Å. A start with parallel spins that is relaxed from there reaches no clearly lower form."]}}